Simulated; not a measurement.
{"formula": "Y4TeSe2S", "space_group": "P2/m", "property": "Bader charges", "method": {"name": "r²SCAN, with Bader's analysis of the density", "program": "our DFT code", "known_error": "In our tests on over 100 crystals, our DFT code's and VASP's mean charges of an element differed by 0.01 e in the median, and by about 0.3 e at most, in perchlorates, where our DFT code's match a calculation with all the electrons."}, "notes": ["Sites are numbered by element in the order of the structure's list, and are given only where an element's atoms differ by 0.05 e or more.", "A Bader charge is not an oxidation state: in a salt it's usually smaller, and in an alloy it also counts how the atoms share the space.", "Our own script averages the atoms' charges, and gives any maximum of the density on a bond between two like atoms of a non-metal or metalloid to those atoms.", "Electrons between the atoms, as in an electride, count as an atom's unless the density has a maximum there.", "The values leave out spin–orbit coupling."], "structure": {"cell": {"a": 7.097, "b": 4.097, "c": 7.199, "beta": 109.26}, "sites": [["Y", "2m", 0.2384, 0, 0.718], ["Y", "2n", 0.259, 0.5, 0.2855], ["Te", "1a", 0, 0, 0], ["Se", "1e", 0.5, 0.5, 0], ["Se", "1g", 0.5, 0, 0.5], ["S", "1f", 0, 0.5, 0.5]], "relaxed_in": "r²SCAN", "starting_structure": "a calculated one from the Alexandria database"}, "values": {"mean_charges_e": {"Y": 1.67, "Te": -1.5, "Se": -1.67, "S": -1.84}, "charges_of_unlike_sites_e": {"Se1": -1.52, "Se2": -1.82}, "mean_basin_volumes_Å3": {"Y": 16.4, "Te": 38.4, "Se": 32.6, "S": 28.4}}, "ground_state": {"method": "r²SCAN", "program": "our DFT code", "energy_above_hull_meV_per_atom": 60, "magnetic_order": "none"}, "run_times": {"this_property": ["Our DFT code, r²SCAN single point with Bader charges (8 atoms, 420 k-points): 13 s on 16 vCPUs (AMD EPYC)."]}}